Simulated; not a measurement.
{"material": "amorphous Ho₀.₉Hf₀.₁O₁.₅₅ on GaN", "family": "amorphous insulators on GaN and silicon carbide", "design": {"channel": "GaN", "host": "Ho", "guest": "Hf", "share": 0.1, "nitrogen": 0}, "what": "one cell of amorphous Ho₀.₉Hf₀.₁O₁.₅₅", "formula": "Hf4Ho34O59", "method": "Quenched from the melt with the learned potential PET-MAD, which also gave the vibrations, and relaxed with its cell in r²SCAN (our DFT code). The gap with vibrations is from one snapshot, so its difference from the gap at rest is noisy. A gap is at Γ. It passes over one filled level for every 20 anions, and up to as many empty ones that are spread over fewer than ten atoms. The optical permittivity is from r²SCAN in VASP.", "check_against_measurements": {"summary": "Barriers for holes were compared with 18 photoemission values from three groups, mostly of simple oxides on GaN. A change of insulator within one group's values was 0.63 eV off, against 1.03 eV for predicting no change, but among the metal oxides alone it was hardly better than predicting no change. Barriers for electrons failed the same check (1.6 eV off, no better than no change), and oxynitrides, the interface's own dipole and the other properties are unchecked.", "properties": {"barrier for holes": {"bar": "missed, with an error in a change of 0.63 eV, where 0.5 was allowed and predicting no change gives 1.03", "least_change_taken_as_resolved": "0.65 eV"}}, "failed": {"barrier for electrons": "an error in a change of 1.63 eV, against a bar of 0.50 and 1.60 for predicting no change"}}, "known_limit": "Against 12 measured cases on GaN and SiC, ten of this method's conduction edges were within about 0.8 eV, as often high as low. MgO's was about 3 eV too low, and that of an oxide of Al and Ti 1.5 eV too high. So a change in the barrier for electrons between insulators was no better than predicting none. Where our DFT code holds a lanthanide's 4f shell in the core, it uses pslibrary's PAW files with an added f projector. That projector was set by agreement with VASP, so a repeat in VASP isn't wholly independent.", "caveats": ["The learned potential treated Ho as Y. DFT has Ho with its 4f shell in the core, so the edges leave out any 4f levels.", "By our own rule, a cell is partly crystallised if its cations' strongest Bragg peak is over half a perfect crystal's. Glassy ones have 0.15 to 0.4 of it, and some lie between.", "The hybrid's gaps of these glasses can miss those of real films by about 2 eV either way. Silica's is 9.9 eV against a measured 8.9 (Afanas'ev and Stesmans, 2000), and MgO's barriers on GaN are 2.3 eV for holes and 0.1 for electrons, against a measured 1.2 and 2.8 (Supardan and colleagues, 2019)."], "quench_ps": 13.8, "partly_crystallised": false, "density_g_cm3": 8.747, "optical_permittivity_zz": 3.849, "gap_ev": {"r2scan": 4.232, "hse06": 5.213, "dielectric_dependent_pbe0": 6.038, "dielectric_dependent_pbe0_with_vibrations": 5.627}, "cations": {"Hf": {"anions_around": 6.5, "median_bond_angstrom": 2.124}, "Ho": {"anions_around": 6.382, "median_bond_angstrom": 2.273}}, "largest_force_left_ev_angstrom": 0.031, "structure_from_learned_potential": {"lattice_angstrom": [[11.249, 0.0, 0.0], [0.0, 11.249, 0.0], [0.0, 0.0, 11.249]], "sites_fractional": [["O", 0.8835, 0.6627, 0.6509], ["Ho", 0.8564, 0.6268, 0.2896], ["O", 0.3793, 0.3753, 0.8941], ["O", 0.6131, 0.2813, 0.8692], ["Ho", 0.5704, 0.7027, 0.8166], ["O", 0.2676, 0.8818, 0.1824], ["O", 0.0369, 0.6428, 0.1788], ["Ho", 0.1274, 0.7967, 0.2935], ["O", 0.4673, 0.161, 0.3244], ["O", 0.4561, 0.9362, 0.4808], ["O", 0.2326, 0.4733, 0.166], ["O", 0.2272, 0.6517, 0.6374], ["O", 0.4388, 0.1038, 0.6956], ["O", 0.658, 0.013, 0.7768], ["Ho", 0.2797, 0.2086, 0.8167], ["Ho", 0.1008, 0.0533, 0.1173], ["O", 0.3894, 0.126, 0.9538], ["O", 0.0297, 0.9699, 0.2821], ["Ho", 0.241, 0.5125, 0.777], ["Ho", 0.8269, 0.1977, 0.4671], ["O", 0.0686, 0.4745, 0.6533], ["O", 0.8509, 0.3823, 0.924], ["Ho", 0.921, 0.7656, 0.0073], ["Ho", 0.3348, 0.5334, 0.4991], ["Ho", 0.842, 0.2866, 0.1798], ["O", 0.0122, 0.2092, 0.4545], ["O", 0.4362, 0.579, 0.761], ["O", 0.8822, 0.0051, 0.5134], ["O", 0.4929, 0.8489, 0.7153], ["O", 0.0089, 0.3892, 0.1779], ["O", 0.5158, 0.6434, 0.1993], ["O", 0.6169, 0.9969, 0.0406], ["Ho", 0.6868, 0.4567, 0.5243], ["Hf", 0.5265, 0.4288, 0.7975], ["O", 0.6856, 0.8499, 0.5482], ["Ho", 0.4468, 0.2301, 0.5339], ["Ho", 0.3185, 0.8218, 0.6108], ["O", 0.2138, 0.8944, 0.4491], ["O", 0.0832, 0.8802, 0.0043], ["Ho", 0.8981, 0.4949, 0.7428], ["Ho", 0.0803, 0.0303, 0.5086], ["O", 0.0561, 0.8752, 0.6437], ["O", 0.8897, 0.889, 0.8536], ["O", 0.3111, 0.3652, 0.6488], ["O", 0.2392, 0.142, 0.2084], ["Ho", 0.7836, 0.0301, 0.9321], ["Ho", 0.393, 0.5447, 0.0709], ["O", 0.4456, 0.3831, 0.1609], ["O", 0.4795, 0.4152, 0.4214], ["O", 0.8176, 0.3468, 0.622], ["Ho", 0.6141, 0.7963, 0.11], ["Ho", 0.7032, 0.2128, 0.721], ["Ho", 0.3172, 0.2959, 0.2789], ["O", 0.4691, 0.79, 0.9668], ["O", 0.189, 0.6333, 0.3888], ["Ho", 0.2672, 0.8088, 0.9955], ["O", 0.7972, 0.1161, 0.2902], ["Hf", 0.7484, 0.5223, 0.9735], ["Ho", 0.8477, 0.9244, 0.332], ["O", 0.6409, 0.1353, 0.5457], ["Ho", 0.1335, 0.3032, 0.5634], ["O", 0.7406, 0.3528, 0.3686], ["Ho", 0.9867, 0.2417, 0.8969], ["Ho", 0.5701, 0.7617, 0.4091], ["O", 0.6861, 0.6025, 0.3911], ["Ho", 0.5993, 0.4522, 0.2581], ["Ho", 0.0899, 0.9688, 0.8132], ["Ho", 0.5014, 0.2644, 0.0191], ["Hf", 0.5731, 0.9771, 0.6077], ["Ho", 0.8598, 0.8572, 0.6504], ["Ho", 0.4747, 0.9819, 0.8696], ["O", 0.9673, 0.5205, 0.4078], ["O", 0.5672, 0.5024, 0.9735], ["O", 0.2359, 0.6177, 0.9581], ["O", 0.2738, 0.9023, 0.8233], ["Ho", 0.3285, 0.0143, 0.3386], ["O", 0.7173, 0.7073, 0.962], ["O", 0.9149, 0.1408, 0.0543], ["Ho", 0.0485, 0.6524, 0.545], ["O", 0.6886, 0.5317, 0.7782], ["O", 0.1365, 0.1222, 0.9323], ["O", 0.1294, 0.138, 0.6886], ["O", 0.9309, 0.5934, 0.9277], ["Hf", 0.1051, 0.4952, 0.2984], ["O", 0.6293, 0.8996, 0.281], ["O", 0.5686, 0.3535, 0.6423], ["O", 0.4313, 0.6922, 0.5102], ["O", 0.1259, 0.3805, 0.8783], ["Ho", 0.0819, 0.4998, 0.0294], ["O", 0.27, 0.162, 0.4652], ["O", 0.2095, 0.3987, 0.4065], ["Ho", 0.6177, 0.0896, 0.2292], ["O", 0.6558, 0.2619, 0.1386], ["O", 0.8674, 0.1377, 0.7959], ["O", 0.8177, 0.7934, 0.1717], ["O", 0.9471, 0.7672, 0.4034], ["O", 0.7677, 0.501, 0.1494]]}, "structure_after_r2scan": {"lattice_angstrom": [[11.4, -0.149, -0.233], [-0.149, 11.048, -0.257], [-0.233, -0.257, 10.965]], "sites_fractional": [["O", 0.8819, 0.622, 0.6357], ["Ho", 0.8526, 0.6217, 0.2857], ["O", 0.3709, 0.3545, 0.8749], ["O", 0.6227, 0.3395, 0.8734], ["Ho", 0.5604, 0.6975, 0.8175], ["O", 0.2488, 0.8832, 0.1776], ["O", 0.0285, 0.6401, 0.1851], ["Ho", 0.1256, 0.7922, 0.2946], ["O", 0.4733, 0.1625, 0.3144], ["O", 0.4648, 0.9527, 0.4831], ["O", 0.2343, 0.4801, 0.1643], ["O", 0.2245, 0.6672, 0.6516], ["O", 0.4415, 0.1113, 0.6958], ["O", 0.6505, 0.0562, 0.8086], ["Ho", 0.2913, 0.1578, 0.8166], ["Ho", 0.0976, 0.0436, 0.1249], ["O", 0.4089, 0.1207, 0.9803], ["O", 0.0269, 0.9606, 0.2884], ["Ho", 0.2422, 0.5102, 0.7731], ["Ho", 0.8261, 0.1967, 0.4779], ["O", 0.0968, 0.4676, 0.6333], ["O", 0.8407, 0.3687, 0.887], ["Ho", 0.9016, 0.7631, 0.9913], ["Ho", 0.3303, 0.538, 0.5049], ["Ho", 0.8286, 0.289, 0.1938], ["O", 0.0119, 0.1957, 0.4588], ["O", 0.4269, 0.5815, 0.7297], ["O", 0.8729, 0.9939, 0.516], ["O", 0.4899, 0.8592, 0.7317], ["O", 0.0046, 0.3807, 0.1408], ["O", 0.5159, 0.6501, 0.2211], ["O", 0.6355, 0.9633, 0.045], ["Ho", 0.729, 0.4905, 0.5603], ["Hf", 0.4985, 0.4243, 0.7642], ["O", 0.6698, 0.8418, 0.5787], ["Ho", 0.4688, 0.2324, 0.5211], ["Ho", 0.3172, 0.8365, 0.6182], ["O", 0.2149, 0.8979, 0.4523], ["O", 0.0704, 0.8765, 0.987], ["Ho", 0.9439, 0.4718, 0.7511], ["Ho", 0.0663, 0.0121, 0.5082], ["O", 0.0464, 0.8606, 0.6451], ["O", 0.8675, 0.8829, 0.8372], ["O", 0.3383, 0.3737, 0.6392], ["O", 0.2347, 0.1423, 0.2152], ["Ho", 0.7893, 0.0337, 0.945], ["Ho", 0.3961, 0.5638, 0.0782], ["O", 0.4572, 0.3957, 0.1547], ["O", 0.4553, 0.4139, 0.4103], ["O", 0.8386, 0.3461, 0.6275], ["Ho", 0.6221, 0.7792, 0.1147], ["Ho", 0.7306, 0.2386, 0.75], ["Ho", 0.3275, 0.3051, 0.2708], ["O", 0.4584, 0.7869, 0.9814], ["O", 0.1779, 0.6276, 0.3935], ["Ho", 0.2589, 0.8239, 0.9817], ["O", 0.7891, 0.1148, 0.2944], ["Hf", 0.7275, 0.5044, 0.9451], ["Ho", 0.8436, 0.924, 0.3247], ["O", 0.6596, 0.137, 0.567], ["Ho", 0.1578, 0.2841, 0.5536], ["O", 0.7373, 0.3543, 0.3701], ["Ho", 0.9958, 0.2562, 0.9477], ["Ho", 0.5635, 0.7687, 0.4165], ["O", 0.6906, 0.612, 0.4049], ["Ho", 0.5948, 0.4657, 0.2867], ["Ho", 0.0561, 0.9835, 0.8105], ["Ho", 0.5099, 0.2819, 0.0095], ["Hf", 0.5739, 0.9915, 0.6289], ["Ho", 0.8536, 0.8268, 0.6301], ["Ho", 0.4936, 0.9742, 0.8998], ["O", 0.9601, 0.5054, 0.3921], ["O", 0.5387, 0.5344, 0.9496], ["O", 0.2405, 0.6267, 0.9539], ["O", 0.2721, 0.9372, 0.825], ["Ho", 0.3274, 0.0203, 0.3412], ["O", 0.7133, 0.6973, 0.9569], ["O", 0.9207, 0.1317, 0.0785], ["Ho", 0.0538, 0.6483, 0.5461], ["O", 0.6743, 0.545, 0.7564], ["O", 0.1357, 0.1285, 0.9411], ["O", 0.141, 0.1193, 0.6772], ["O", 0.9238, 0.5856, 0.9263], ["Hf", 0.0991, 0.4823, 0.2922], ["O", 0.6389, 0.8946, 0.2874], ["O", 0.5912, 0.3582, 0.6268], ["O", 0.4141, 0.7074, 0.501], ["O", 0.0973, 0.408, 0.868], ["Ho", 0.0893, 0.5285, 0.0288], ["O", 0.2883, 0.171, 0.4629], ["O", 0.2056, 0.3905, 0.3963], ["Ho", 0.6149, 0.0791, 0.2205], ["O", 0.6719, 0.2185, 0.0984], ["O", 0.8951, 0.1345, 0.8184], ["O", 0.8197, 0.7836, 0.1694], ["O", 0.9371, 0.7636, 0.4146], ["O", 0.7445, 0.4864, 0.1348]]}, "run_times": ["r²SCAN and HSE06 on the channel's crystal in our DFT code (4 atoms): 11 s on 16 vCPUs (Intel Xeon).", "melt, quench and vibrations of the glass with PET-MAD, 6 runs (97 atoms): 1,953 to 2,037 s each on 4 vCPUs (AMD EPYC).", "r²SCAN relaxation of the glass in our DFT code, 6 runs (97 atoms): 180 to 1,011 s each on 16 vCPUs (Intel Xeon).", "levels of the glass in our DFT code, once with HSE06 and twice with dielectric-dependent PBE0, 6 runs (97 atoms): 402 to 570 s each on 16 vCPUs (Intel Xeon).", "melt and quench of the insulator on the channel with PET-MAD, 10 runs (279 atoms): 588 to 1,548 s each on 16 vCPUs (AMD EPYC, Intel Xeon).", "r²SCAN relaxation of the stack in our DFT code, 10 runs (369 atoms): 468 to 1,016 s each on 16 vCPUs (Intel Xeon)."]}